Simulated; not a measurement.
{"formula": "Mg2B", "space_group": "P-3m1", "property": "surface energy and work function", "of": {"face": "(1 0 -1 0)", "termination": "half a plane of Mg, with MgB at 0.91 Å beneath it as cut"}, "method": {"name": "r²SCAN on a slab", "program": "dft", "known_error": "In our r²SCAN tests, work functions were 0.2 eV too low on average and up to 0.7 (37 faces of 16 crystals), and five elements' mean surface energies within 21% of measurement; compounds' are untested."}, "notes": ["The surface stress is rough: in our test on one face of a metal, it went from 0.8 to 1.9 N/m with the mesh and the thickness.", "The cut leaves half of one plane on each side, and a face that ends in a whole plane can have very different values.", "The cut breaks 31.5 Mg–Mg (3.14 to 3.18 Å), 17.2 Mg–B (2.44 to 2.46 Å) and 2.9 B–B (1.81 Å) bonds per nm², for the two new faces together.", "The slab is bare and stoichiometric. A learned potential (PET-OMat) chose its cut and starting positions, from which r²SCAN relaxed it. A reconstruction may have been missed, and no other thickness was tried."], "values": {"surface_energy_J_per_m2": 1.15, "work_function_eV": 3.6, "tensile_surface_stress_averaged_over_directions_N_per_m": 1.0, "outer_atoms_move_out_from_slab_middle_A": {"Mg": 0.22}}, "structure": {"cell": {"a": 3.142, "c": 11.108}, "sites": [["Mg", "2c", 0, 0, 0.1482], ["Mg", "2d", "1/3", "2/3", 0.3836], ["B", "2d", "1/3", "2/3", 0.0014]], "relaxed_in": "r²SCAN", "starting_structure": "a calculated one from the Alexandria database", "slab": {"atoms": 30, "thickness_A": 13.6, "surface_cell": {"a": 3.14, "b": 11.11, "gamma": 90.0}}}, "ground_state": {"method": "r²SCAN", "program": "dft", "energy_above_hull_meV_per_atom": 22, "magnetic_order": "none"}, "notes_on_the_results": {"notes": ["Another cut of this face gives 1.18 J/m², as the mean of its two sides."]}, "run_times": {"this_property": ["The learned potential PET-OMat, first guess at the structure, which DFT may not use (6 atoms): 13 s on 4 vCPUs (AMD EPYC).", "The learned potential PET-OMat, screening and relaxations of candidate slabs, 3 runs (at most 112 atoms): from 47 s (1 face) to 2.3 min (13 faces) on 16 vCPUs (AMD EPYC), summing to 4.0 min.", "r²SCAN relaxation in a fixed cell, 2 runs (6 atoms, 144 k-points, cell with vacuum): 8 s (3 steps) and 10 s (4 steps) on 4 vCPUs (Intel Xeon).", "r²SCAN relaxation in a fixed cell, 3 runs (30 atoms, 48 k-points, cell with vacuum): from 34 s (6 steps) to 69 s (5 steps) on 16 vCPUs, summing to 2.7 min.", "r²SCAN single point, 5 runs (6 atoms): from 5 s (324 k-points, cell with vacuum) to 58 s (2,250 k-points) on 4 vCPUs, summing to 2.2 min.", "r²SCAN single point, 3 runs (30 atoms, 90 k-points, cell with vacuum): 13 to 40 s each on 16 vCPUs, summing to 87 s.", "Together these used 2.3 vCPU-hours.", "These runs were for 5 cuts of its faces together."]}}